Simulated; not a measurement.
{"formula": "Sr8AgZn2", "space_group": "Cm", "property": "Bader charges", "method": {"name": "r²SCAN, with Bader's analysis of the density", "program": "our DFT code", "known_error": "In our tests on over 100 crystals, our DFT code's and VASP's mean charges of an element differed by 0.01 e in the median, and by about 0.3 e at most, in perchlorates, where our DFT code's match a calculation with all the electrons."}, "notes": ["Sites are numbered by element in the order of the structure's list, and are given only where an element's atoms differ by 0.05 e or more.", "A Bader charge is not an oxidation state: in a salt it's usually smaller, and in an alloy it also counts how the atoms share the space.", "Our own script averages the atoms' charges, and gives any maximum of the density on a bond between two like atoms of a non-metal or metalloid to those atoms.", "The remaining notes are on the crystal's structure and ground state.", "r²SCAN can give a metal moments that are too large, or that the real one lacks, and can choose the wrong order."], "caution": "Some of these results are doubtful; see the notes after them.", "values": {"mean_charges_e": null}, "structure": {"cell": {"a": 9.843, "b": 14.219, "c": 7.158, "beta": 108.8}, "sites": [["Sr", "2a", 0, 0, 0], ["Sr", "2a", 0.2801, 0, 0.6159], ["Sr", "4b", 0.1373, 0.295, 0.798], ["Sr", "4b", 0.3483, 0.3679, 0.4054], ["Sr", "4b", 0.4315, 0.1347, 0.1869], ["Ag", "2a", 0.6455, 0, 0.0251], ["Zn", "4b", 0.1448, 0.1844, 0.3147]], "relaxed_in": "r²SCAN", "starting_structure": "a calculated one from the Alexandria database"}, "ground_state": {"method": "r²SCAN", "program": "our DFT code", "energy_above_hull_meV_per_atom": 78, "magnetic_order": "ferromagnetic", "kind_of_order_is_decided_in_this_method": false}, "notes_on_the_results": {"notes": ["A run for this analysis departs from the ground state's: a moment differs by 0.29 μB. So one of the two isn't converged, or they are in different states. For that reason its figures, which follow, don't count as the crystal's values.", "Bader charges, in e, as each element's mean: Sr +0.88, Ag −2.28 and Zn −2.37.", "Where an element's atoms differ, their charges by site are: Sr1 +1.07, Sr2 +1.06, Sr3 +0.93, Sr4 +0.69 and Sr5 +0.83.", "The atoms' regions have mean volumes, in Å³, of: Sr 35.4, Ag 62.7 and Zn 64.1.", "The remaining notes are on the crystal's structure and ground state.", "The magnetic order is undecided, since no order with opposed spins was tried."]}, "run_times": {"this_property": ["Our DFT code, r²SCAN single point with Bader charges, 2 runs (11 atoms, 200 k-points, spin-polarised): 10 to 12 min each on 16 vCPUs (Intel Xeon)."]}}